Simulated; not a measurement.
{"fragment": "Ru(PhEt)(chd)", "formula": "RuC14H18", "covered_by": "PhEt*, 1 in the cell, or 0.6 a nm²", "abbreviations": {"PhEt": "ethylbenzene, C8H10", "chd": "1,3-cyclohexadiene, C6H8"}, "face": "Ru(0001)", "about": "Part of a network of reactions for the thermal atomic layer deposition of Ru on itself. The slab was cut from the crystal at rev-vdW-DF2's lattice (a = 2.711, c = 4.276 Å), and is 6.4 Å thick, with its lowest 50% of atoms held. In rev-vdW-DF2's tests of this slab with Cl, CO and an adatom, a finer k-mesh than the energies' moved an energy of adsorption by up to 0.01 eV (0.5%), a wider cell (where the site was the same) by 0.01 eV (0.6%), and more held layers by 0.07 eV (3.3%), where the percentages are of those energies' mean size.", "method": "Plane-wave PAW DFT in our DFT code. rev-vdW-DF2 made the structures and vibrations, from starts that learned potentials proposed, and r²SCAN+rVV10, optB88-vdW and RPBE are single points on those structures. optB88-vdW is close kin to rev-vdW-DF2, so their agreement shows little. RPBE has no dispersion, so it binds large fragments too weakly, to the slab and to each other. A star marks what is adsorbed. Energies are electronic, with no zero-point energy unless they say so. PET-MAD ran with D3 dispersion. The slab is Ru100, with its lowest 50 atoms held, in a cell of 1.59 nm² by 30 Å, with a dipole correction. Its k-mesh is 2×2 shifted for structures and 3×3 shifted for energies, which are extrapolated from a Gaussian smearing of 0.2 eV. Each energy had a search for lower electronic states. rev-vdW-DF2's also tested for a magnet, and the other methods have spin only where it found one. In a bond or a structure the slab's atoms are marked (s) and the layer's (l), and z is from the slab's highest atom under the layer alone. Atoms count as bonded within 1.22 times the sum of their covalent radii plus 0.1 Å, and hollows of different stacking aren't told apart. Wavenumbers are with the slab held still, so by the reduced mass the stretch of a bond to one of its atoms is too low, by up to about half where that atom is much the lighter. The layer is held still too, so the stretch of a heavy atom's bond to one of its light atoms can be several times too low. The layer's copies are spectators, and whatever the equation names is added to them. Every structure has that same count, which stay whole on the slab but are arranged anew, and its energy is taken against the layer alone, as its own search arranged it, which needn't be the lowest way. What is added can squeeze the spectators into the rest of a small cell, which can cost more than on a wide face at this coverage. Only a metal atom that is added, bare or in a complex, may bond to spectators, and not if one of its ligands is their like. Any other bond to one counts as another species, and so as another step. Whether such a layer would form, or last at a process's temperature, isn't tested here.", "the_layer_alone_in_rev-vdW-DF2": {"copies_by_their_bonds": {"C to 1 Ru (×5)": 1}}, "known_errors": ["Against 9 binding energies of H, O and small molecules on Ru, Rh and Ir, derived from measurements, the mean absolute error was 0.33 eV (29% of the mean size) in rev-vdW-DF2, 0.49 (43%) in r²SCAN+rVV10, 0.33 (29%) in optB88-vdW and 0.29 (25%) in RPBE. In rev-vdW-DF2, all of them were too strong. RPBE's error is mostly that of NH₃ and two alkanes, which it binds too weakly or not at all. In rev-vdW-DF2, 7 differences between them of over 0.2 eV (0.61 on average) were 25% off, and 100% had the right sign. So rev-vdW-DF2 missed our pass mark (0.2 eV and 25%, with differences under 50% off and 85% right in sign). Trends between faces are barely tested. No measured case had a halogen, a precursor or a large ligand, or was on Mo or a compound.", "In all 26 whole reactions that were checked against tabulated enthalpies (of metal halides, carbonyls and RuO₄), all four methods put the way from the gaseous precursor to the film too far uphill, by a mean 1.6 to 1.9 eV a molecule (47% to 57% of the mean size). Their spread doesn't show this error, and how it's shared among the steps is unknown.", "That check is of clean faces. Among spectators only two values were checked, water's binding among O on Ru and CO's barrier to burning among O on Rh (with 0.44 of a layer, against the measured 0.5), and the mean absolute error was 0.18 eV (20% of the mean size) in rev-vdW-DF2, 0.33 (37%) in r²SCAN+rVV10, 0.18 (21%) in optB88-vdW and 0.27 (30%) in RPBE. These are too few for a pass.", "A lower arrangement may exist. A fragment that is no step's reactant has seldom had such a start.", "Of 161 random states and tops on covered faces, a search twice as long from another seed found one lower by over 0.1 eV for 29 (18%), by 1.12 eV at most, and only a higher one for 25. It found one for 1 of the 2 that had none.", "In 14 random cases with no spin in the narrower cells, VASP's r²SCAN+rVV10 gave the saddles' heights over their two ends within 0.008 eV of this program's on average (1.0% of their mean size), and 0.04 eV at worst."], "search": "The learned potential PET-MAD relaxed 56 starts, and then 32 changes to the lowest. The starts brought the free molecule down onto the layer or into a hole in it, or took its poses from the clean face, so a lower form may lie behind a barrier. Another learned potential relaxed the lowest again. DFT relaxed 5 of the proposed structures.", "reaction": "Ru(PhEt)(chd)(g) → Ru(PhEt)(chd)*", "its_energy_eV": {"covered": {"rev-vdW-DF2": -1.66, "r²SCAN+rVV10": -2.07, "optB88-vdW": -1.62, "RPBE": 0.81, "range": "2.88 eV, 187% of their mean size (0.45 eV without RPBE)", "signs": "differ, but only by RPBE's"}, "clean": {"rev-vdW-DF2": -1.94, "r²SCAN+rVV10": -2.39, "optB88-vdW": -1.85, "RPBE": 0.39}}, "rise_from_the_clean_face_eV": {"rev-vdW-DF2": 0.28, "r²SCAN+rVV10": 0.32, "optB88-vdW": 0.23, "RPBE": 0.41, "range": "0.18 eV, 58% of their mean size (0.09 eV without RPBE)", "signs": "agree"}, "in_rev-vdW-DF2": {"bonded": "C to 1 Ru (×4)", "bonded_on_the_clean_face": "C to 1 Ru (×4)", "bonds_to_the_slab_Å": {"C10–Ru(s)": [2.28], "C14–Ru(s)": [2.21], "C16–Ru(s)": [2.51], "C18–Ru(s)": [2.27]}, "own_bonds_Å": {"C2–C6": 1.52, "Ru1–C9": 2.12, "C6–C9": 1.5, "Ru1–C10": 2.34, "C9–C10": 1.46, "Ru1–C12": 2.32, "C10–C12": 1.46, "Ru1–C14": 2.26, "C12–C14": 1.46, "Ru1–C16": 2.31, "C14–C16": 1.46, "Ru1–C18": 2.32, "C9–C18": 1.47, "C16–C18": 1.47, "Ru1–C20": 2.13, "Ru1–C22": 2.12, "C20–C22": 1.43, "Ru1–C24": 2.14, "C22–C24": 1.44, "C24–C26": 1.52, "C26–C29": 1.54, "Ru1–C32": 2.14, "C20–C32": 1.44, "C29–C32": 1.52}, "bader_charge_e": -0.18, "bader_charges_e": {"Ru1": 0.65, "C2": 0.02, "C6": 0.04, "C9": -0.06, "C10": -0.16, "C12": -0.16, "C14": -0.2, "C16": -0.17, "C18": -0.16, "C20": -0.1, "C22": -0.11, "C24": -0.1, "C26": 0.06, "C29": 0.06, "C32": -0.11}, "work_function_eV": {"the_layer_alone": 4.48, "with_it": 3.7}, "wavenumbers_cm-1": "32 36 50 59 67 81 97 114 123 149 173 183 212 228 249 268 297 367 389 400 404 432 444 471 501 513 531 550 569 615 690 716 728 783 783 786 812 828 844 853 859 863 881 885 913 935 945 963 981 993 1006 1032 1044 1047 1065 1083 1091 1121 1137 1163 1201 1221 1228 1236 1267 1284 1296 1308 1321 1339 1352 1353 1380 1385 1395 1408 1412 1431 1436 1436 1449 2545 2895 2897 2908 2934 2948 2968 2975 2979 2981 3016 3016 3022 3049 3054 3063 3075 3083", "to_the_nearest_spectators_Å": ["H19–H(l) 2.26"], "structure_Å": "Ru1 0.00 0.00 4.00; C2 3.85 0.57 3.52; H3 4.72 1.19 3.80; H4 3.53 -0.01 4.41; H5 4.20 -0.14 2.75; C6 2.73 1.44 2.99; H7 2.49 2.27 3.68; H8 3.12 1.99 2.07; C9 1.45 0.74 2.64; C10 1.43 -0.68 2.28; H11 2.27 -1.30 2.60; C12 0.14 -1.35 2.12; H13 0.09 -2.43 2.29; C14 -1.11 -0.60 2.13; H15 -2.06 -1.09 2.37; C16 -1.02 0.86 2.12; H17 -1.93 1.44 2.30; C18 0.27 1.54 2.29; H19 0.26 2.58 2.63; C20 0.89 -0.30 5.91; H21 1.97 -0.39 6.04; C22 0.25 0.97 5.87; H23 0.81 1.90 5.97; C24 -1.15 0.92 5.55; H25 -1.64 1.88 5.32; C26 -2.05 -0.13 6.19; H27 -3.00 -0.18 5.63; H28 -2.32 0.19 7.21; C29 -1.36 -1.50 6.21; H30 -1.29 -1.90 7.24; H31 -1.94 -2.24 5.63; C32 0.04 -1.42 5.61; H33 0.53 -2.38 5.43; Ru(s) 1.50 -0.74 0.00; Ru(s) -1.26 -0.74 -0.07; Ru(s) 0.12 1.65 0.02; H(l) 1.36 4.55 2.47"}, "run_times": ["a search for a fragment's layers with the learned potential PET-MAD (208 atoms): 3,954 s on 16 vCPUs (AMD EPYC).", "anneals by molecular dynamics, and relaxations with a learned potential, and not DFT (118 atoms): 92 s on one shared H100.", "relaxations with a learned potential, and not DFT, 2 runs (118 to 151 atoms): 2 to 3 s each on one shared H100.", "rev-vdW-DF2 relaxation of a slab in our DFT code, 10 runs (118 to 151 atoms): 200 to 7,177 s each on 16 vCPUs (AMD EPYC, Intel Xeon).", "rev-vdW-DF2 single point on a slab in our DFT code, with a search for lower electronic states, 2 runs (118 atoms): 120 to 872 s each on 16 vCPUs (AMD EPYC, Intel Xeon).", "a search for a fragment's poses with the learned potential PET-MAD (133 atoms): 677 s on 16 vCPUs (AMD EPYC).", "a search for a fragment's poses among spectators with the learned potential PET-MAD (151 atoms): 632 s on 16 vCPUs (AMD EPYC).", "a run of our DFT code that needed more memory, 2 runs (118 to 151 atoms): 437 to 443 s each on 16 vCPUs (AMD EPYC, Intel Xeon).", "rev-vdW-DF2 single point on a slab in our DFT code, with a search for lower electronic states, 2 runs (118 to 151 atoms): 437 to 573 s each on 32 vCPUs (AMD EPYC, Intel Xeon).", "r²SCAN+rVV10 single point on a slab in our DFT code, with a search for lower electronic states, 2 runs (118 to 151 atoms): 941 to 1,418 s each on 16 vCPUs (Intel Xeon).", "optB88-vdW single point on a slab in our DFT code, with a search for lower electronic states, 2 runs (118 to 151 atoms): 134 to 193 s each on 16 vCPUs (AMD EPYC).", "RPBE single point on a slab in our DFT code, with a search for lower electronic states, 2 runs (118 to 151 atoms): 214 to 311 s each on 16 vCPUs (Intel Xeon).", "rev-vdW-DF2 force constants of an adsorbate by finite differences in our DFT code, 6 runs (151 atoms): 1,475 to 4,693 s each on 16 vCPUs (AMD EPYC, Intel Xeon)."]}